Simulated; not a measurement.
{"material": "amorphous SiO₂/largely crystalline HfO₂ with an oxide layer of 75% Ba and 25% V", "family": "dipole layers between amorphous silica and largely crystalline hafnia", "design": {"dopant": "V", "codopant": "Ba", "share": 75}, "added_cations_1e14_per_cm2": {"Ba": 5.44, "V": 1.81}, "method": "Learned potentials made this structure. NEP89 quenched the two films, and PET-MAD relaxed them, and then, with every mass set to 25 u, melted the middle of the stack at 5000 K, held it at 3200 K for 4.5 ps, cooled it to 1400 K in 9 ps and then to 100 K, and relaxed it. r²SCAN at 500 eV (PAW, Γ point, dipole correction) then relaxed it for up to 12 steps, towards 0.12 eV/Å. Atoms tagged 0 stayed where the potentials put them, and those tagged 2 moved as one body. The undoped stacks' and crystalline oxides' values were calculated beforehand in the DFT code, with the same PAW files. A threshold shift is the vacuum step of a blank, which is the same stack with a layer of HfO₂, less this stack's.", "check_against_measurements": "This method missed its check: for six elements, differences between mean shifts were 0.32 V off, where 0.25 was allowed and predicting no change gives 0.44. That supports a large change's direction, and not its size. The other quantities are unchecked. No measured shift was compared for Ba. No measured shift was compared for V.", "limits": "There is no silicon channel, gate metal or fixed charge, and the layer was put at the interface by hand. The potentials have no explicit long-range electrostatics. PET-MAD's energies favour large dipoles more than r²SCAN's do, so it probably exaggerates differences between layers. The slab's free faces can set its gap. The melt's height is fixed by an assumed volume for each oxide, which the added thickness mostly repeats.", "note": "This is one small glass. Its step scatters from glass to glass by 0.6 to 1.2 V, depending on the layer, so only the mean of many is a prediction. A state's shares are as the DFT code divides it among the atoms, and another division would give other shares.", "zero_of_the_shifts": "The blank only adds HfO₂ to HfO₂, which should shift nothing, yet its vacuum step lies 0.26 ± 0.05 V from that of the stack with no layer, for an unknown cause. So the zero of these shifts is unsure by about that much, and those from the blank were mostly more negative than the measured ones.", "threshold_shift_of_all_cells_V": {"mean": -1.229, "standard_error": 0.091, "cells": 128, "mean_from_the_stack_with_no_layer": -0.965}, "r2SCAN": {"vacuum_step_hafnia_less_silica_eV": -0.229, "slab_gap_eV": 2.831, "highest_filled_state_shares": {"Si": 0.05, "O": 0.93, "Hf": 0.0, "V": 0.02, "Ba": 0.01}, "lowest_empty_state_shares": {"Si": 0.0, "O": 0.27, "Hf": 0.02, "V": 0.69, "Ba": 0.01}, "threshold_shift_V": -1.637, "largest_force_left_eV_per_angstrom": 0.116, "dopants": {"Ba": {"effective_coordination_number": 5.98, "oxygen_bond_angstrom": 2.724, "share_of_its_oxygens_on_Si": 0.72, "share_of_its_oxygens_on_Hf": 0.28}, "V": {"effective_coordination_number": 3.55, "oxygen_bond_angstrom": 1.718, "share_of_its_oxygens_on_Si": 0.38, "share_of_its_oxygens_on_Hf": 0.25}}, "Si_O_Si_bridges": 41, "oxygens_on_one_Si": 14, "O_O_bonds": 0}, "structure_from_the_learned_potentials": {"cell_angstrom": [10.5, 10.5, 30.0], "elements": "Si O O O O Si O Si O O O O O O O O Si O O O O Si Si O Si Si Si Si O O O O O O O O O Si O O O Si Si O O O Si O Si Si Si Si O O Si O O O O O O O Si Si O O Si Si O Si O O O O O O O Hf O O O O O O Hf Hf Hf Hf Hf Hf Hf O O Hf Hf Hf Hf Hf Hf Hf Hf Hf Hf O O O O O Hf O O O Hf O O Hf O O O O O O O O O O O O O Hf O O Hf O O O O O Hf O O O O O O V O V Ba O Ba O O O O Ba O O O O Ba Ba Ba", "tags": "0000011001100101111111111000100010000001101111100111010010010100111111102211121211121211122221211111122122122111212211122212221222112222111221121111111111111111111", "positions_angstrom": [[9.438, 1.567, 7.496], [3.667, 6.087, 7.656], [10.252, 8.343, 5.876], [7.912, 2.169, 7.649], [0.241, 3.894, 8.777], [0.494, 6.881, 11.824], [5.287, 9.234, 16.871], [0.986, 3.529, 7.404], [6.335, 0.138, 7.411], [8.464, 4.449, 13.326], [4.485, 2.229, 11.504], [3.45, 8.221, 9.179], [4.907, 9.695, 5.519], [1.262, 2.13, 10.992], [9.073, 8.654, 8.375], [2.582, 1.77, 13.245], [9.1, 5.732, 14.166], [6.067, 9.478, 14.136], [0.693, 5.568, 10.789], [5.489, 8.023, 11.775], [1.988, 7.207, 12.273], [6.313, 6.996, 10.901], [10.245, 6.138, 17.037], [8.206, 0.459, 13.279], [10.06, 4.932, 9.818], [6.342, 1.71, 7.766], [2.511, 9.424, 8.589], [1.383, 8.343, 6.079], [10.483, 9.752, 13.951], [2.467, 2.821, 7.526], [5.47, 8.047, 7.459], [5.261, 2.635, 6.95], [6.409, 7.007, 16.87], [9.355, 0.16, 6.716], [1.267, 4.969, 6.73], [10.402, 2.577, 6.64], [9.43, 6.233, 9.116], [3.481, 10.419, 5.931], [10.253, 1.352, 8.89], [1.777, 10.301, 9.746], [7.538, 7.698, 10.127], [2.72, 5.62, 6.409], [6.483, 6.099, 15.51], [8.94, 4.188, 10.699], [5.971, 1.968, 9.339], [5.284, 6.442, 9.662], [1.22, 2.528, 12.646], [7.583, 8.795, 6.13], [6.082, 9.27, 6.595], [5.98, 1.789, 10.97], [4.11, 2.496, 13.138], [9.068, 7.696, 9.671], [2.229, 6.995, 5.645], [10.118, 0.151, 11.327], [9.071, 9.065, 6.786], [2.196, 9.582, 5.36], [10.401, 1.84, 13.27], [1.453, 8.596, 7.685], [3.56, 4.339, 5.743], [6.241, 0.259, 11.359], [3.37, 10.364, 7.571], [10.174, 7.933, 10.85], [4.518, 7.212, 8.468], [3.714, 2.834, 6.429], [6.978, 2.886, 11.707], [1.354, 4.074, 12.889], [9.833, 0.308, 12.985], [7.777, 4.289, 11.832], [4.988, 1.636, 14.129], [0.557, 0.863, 10.23], [5.153, 6.747, 14.741], [3.457, 1.497, 5.5], [0.282, 9.792, 22.613], [3.786, 2.018, 22.821], [1.803, 5.791, 20.122], [9.254, 7.407, 17.187], [10.007, 5.398, 15.537], [7.285, 0.546, 24.202], [5.513, 8.653, 20.916], [7.28, 9.792, 22.615], [5.73, 0.694, 20.274], [5.499, 3.752, 20.878], [1.958, 3.402, 21.031], [5.532, 6.953, 24.633], [7.424, 4.525, 20.486], [3.784, 0.544, 24.2], [2.261, 7.325, 18.884], [7.247, 9.878, 20.539], [0.358, 9.78, 20.439], [2.033, 8.383, 23.098], [9.034, 3.136, 23.117], [9.031, 4.51, 24.587], [2.034, 1.696, 24.637], [8.848, 7.258, 19.276], [5.533, 8.383, 23.097], [1.982, 1.966, 19.521], [5.352, 2.253, 18.968], [9.194, 1.897, 18.84], [5.543, 7.593, 18.626], [3.618, 4.723, 20.516], [3.804, 9.991, 20.479], [7.282, 5.802, 24.212], [3.782, 5.803, 24.211], [8.893, 0.52, 20.266], [9.032, 6.952, 24.633], [5.532, 9.757, 24.564], [6.967, 6.196, 19.426], [2.031, 4.51, 24.586], [5.534, 3.135, 23.118], [3.72, 8.777, 18.923], [7.342, 8.726, 18.894], [0.362, 3.147, 18.945], [0.282, 5.802, 24.21], [3.598, 0.921, 18.916], [3.781, 4.543, 22.632], [0.284, 0.546, 24.201], [3.81, 7.076, 17.177], [7.353, 3.032, 19.076], [9.011, 8.586, 20.957], [0.282, 4.544, 22.631], [5.533, 4.511, 24.586], [7.283, 4.545, 22.631], [2.124, 8.591, 20.914], [0.283, 2.021, 22.822], [9.036, 9.755, 24.566], [2.032, 6.952, 24.631], [2.042, 0.606, 20.963], [3.783, 7.266, 22.816], [0.282, 7.266, 22.814], [9.033, 8.382, 23.098], [8.717, 1.187, 17.165], [9.08, 3.312, 20.972], [2.035, 3.135, 23.117], [9.034, 1.695, 24.639], [7.283, 7.266, 22.815], [7.285, 2.021, 22.823], [1.328, 6.465, 17.165], [3.596, 3.422, 19.008], [0.145, 4.612, 20.386], [5.536, 1.695, 24.64], [2.034, 9.758, 24.566], [9.094, 5.863, 20.789], [5.549, 1.849, 17.16], [3.778, 9.791, 22.613], [7.852, 6.613, 14.7], [6.956, 9.668, 12.74], [6.796, 5.564, 11.557], [4.564, 8.014, 15.929], [3.44, 9.374, 12.483], [4.054, 4.082, 13.293], [7.257, 2.366, 15.23], [0.554, 0.618, 18.893], [9.813, 5.435, 18.474], [0.357, 8.184, 19.157], [6.456, 4.561, 15.711], [8.454, 9.354, 15.805], [3.317, 8.746, 15.066], [4.216, 6.343, 19.606], [10.089, 6.496, 13.134], [8.017, 8.477, 12.623], [2.454, 5.678, 14.643], [3.248, 4.835, 11.026], [3.641, 0.694, 16.114]]}, "structure_after_r2SCAN": {"cell_angstrom": [10.5, 10.5, 30.0], "elements": "Si O O O O Si O Si O O O O O O O O Si O O O O Si Si O Si Si Si Si O O O O O O O O O Si O O O Si Si O O O Si O Si Si Si Si O O Si O O O O O O O Si Si O O Si Si O Si O O O O O O O Hf O O O O O O Hf Hf Hf Hf Hf Hf Hf O O Hf Hf Hf Hf Hf Hf Hf Hf Hf Hf O O O O O Hf O O O Hf O O Hf O O O O O O O O O O O O O Hf O O Hf O O O O O Hf O O O O O O V O V Ba O Ba O O O O Ba O O O O Ba Ba Ba", "tags": "0000011001100101111111111000100010000001101111100111010010010100111111102211121211121211122221211111122122122111212211122212221222112222111221121111111111111111111", "positions_angstrom": [[9.438, 1.567, 7.496], [3.667, 6.087, 7.656], [10.252, 8.343, 5.876], [7.912, 2.169, 7.649], [0.241, 3.894, 8.777], [0.513, 6.836, 11.776], [5.308, 9.088, 16.644], [0.986, 3.529, 7.404], [6.335, 0.138, 7.411], [8.507, 4.3, 13.145], [4.381, 2.084, 11.389], [3.45, 8.221, 9.179], [4.907, 9.695, 5.519], [1.221, 2.094, 10.982], [9.073, 8.654, 8.375], [2.506, 1.648, 13.206], [9.131, 5.56, 14.008], [6.097, 9.255, 14.068], [0.636, 5.487, 10.792], [5.554, 8.036, 11.714], [2.031, 7.13, 12.15], [6.322, 6.942, 10.858], [10.244, 5.889, 16.803], [8.148, 0.298, 13.124], [10.01, 4.904, 9.794], [6.342, 1.71, 7.766], [2.511, 9.424, 8.589], [1.383, 8.343, 6.079], [10.454, 9.589, 13.783], [2.467, 2.821, 7.526], [5.47, 8.047, 7.459], [5.261, 2.635, 6.95], [6.415, 6.88, 16.581], [9.355, 0.16, 6.716], [1.267, 4.969, 6.73], [10.402, 2.577, 6.64], [9.43, 6.233, 9.116], [3.481, 10.419, 5.931], [10.253, 1.352, 8.89], [1.786, 10.296, 9.743], [7.531, 7.652, 10.068], [2.72, 5.62, 6.409], [6.492, 5.927, 15.261], [8.832, 4.102, 10.536], [5.938, 1.931, 9.316], [5.264, 6.416, 9.651], [1.149, 2.438, 12.641], [7.583, 8.795, 6.13], [6.082, 9.27, 6.595], [5.91, 1.684, 10.928], [4.041, 2.332, 13.032], [9.076, 7.69, 9.663], [2.229, 6.995, 5.645], [10.07, 0.085, 11.233], [9.071, 9.065, 6.786], [2.196, 9.582, 5.36], [10.333, 1.713, 13.229], [1.453, 8.596, 7.685], [3.56, 4.339, 5.743], [6.184, 0.156, 11.292], [3.37, 10.364, 7.571], [10.2, 7.91, 10.821], [4.518, 7.212, 8.468], [3.714, 2.834, 6.429], [6.88, 2.812, 11.653], [1.288, 3.978, 12.886], [9.775, 0.182, 12.885], [7.721, 4.192, 11.715], [4.95, 1.398, 13.916], [0.542, 0.835, 10.209], [5.193, 6.57, 14.449], [3.457, 1.497, 5.5], [0.302, 9.589, 22.25], [3.807, 1.815, 22.458], [1.816, 5.6, 19.823], [9.284, 7.177, 16.911], [9.992, 5.111, 15.349], [7.305, 0.342, 23.839], [5.538, 8.458, 20.532], [7.301, 9.588, 22.252], [5.757, 0.514, 19.943], [5.517, 3.57, 20.505], [1.991, 3.204, 20.677], [5.553, 6.749, 24.27], [7.447, 4.346, 20.128], [3.805, 0.341, 23.838], [2.277, 7.147, 18.601], [7.279, 9.715, 20.189], [0.365, 9.605, 20.084], [2.054, 8.18, 22.735], [9.054, 2.933, 22.754], [9.052, 4.307, 24.224], [2.055, 1.492, 24.274], [8.842, 7.069, 18.978], [5.554, 8.179, 22.734], [2.002, 1.784, 19.182], [5.38, 2.085, 18.644], [9.234, 1.747, 18.504], [5.546, 7.449, 18.336], [3.629, 4.53, 20.152], [3.827, 9.82, 20.139], [7.303, 5.599, 23.849], [3.803, 5.6, 23.848], [8.924, 0.339, 19.907], [9.053, 6.748, 24.27], [5.552, 9.554, 24.201], [6.968, 6.033, 19.12], [2.052, 4.307, 24.223], [5.555, 2.931, 22.755], [3.704, 8.619, 18.59], [7.381, 8.56, 18.551], [0.412, 2.98, 18.587], [0.303, 5.598, 23.848], [3.637, 0.755, 18.612], [3.802, 4.339, 22.269], [0.304, 0.342, 23.838], [3.806, 6.955, 16.803], [7.382, 2.856, 18.726], [9.026, 8.407, 20.613], [0.303, 4.34, 22.268], [5.553, 4.307, 24.223], [7.304, 4.341, 22.268], [2.145, 8.39, 20.564], [0.304, 1.817, 22.459], [9.056, 9.552, 24.202], [2.052, 6.748, 24.268], [2.048, 0.413, 20.616], [3.804, 7.063, 22.453], [0.303, 7.062, 22.451], [9.054, 8.178, 22.735], [8.753, 1.034, 16.838], [9.11, 3.113, 20.606], [2.056, 2.931, 22.754], [9.055, 1.491, 24.276], [7.303, 7.062, 22.452], [7.306, 1.817, 22.46], [1.326, 6.205, 16.941], [3.609, 3.254, 18.63], [0.163, 4.425, 20.065], [5.557, 1.492, 24.277], [2.055, 9.554, 24.203], [9.107, 5.682, 20.49], [5.568, 1.642, 16.852], [3.799, 9.588, 22.25], [7.876, 6.441, 14.491], [6.9, 9.45, 12.625], [6.778, 5.507, 11.506], [4.649, 7.901, 15.615], [3.404, 9.364, 12.28], [4.018, 3.913, 13.194], [7.258, 2.196, 14.972], [0.581, 0.439, 18.542], [9.765, 5.188, 18.208], [0.367, 8.014, 18.829], [6.456, 4.397, 15.508], [8.421, 9.168, 15.643], [3.386, 8.625, 14.752], [4.202, 6.163, 19.239], [10.129, 6.42, 13.075], [8.04, 8.323, 12.541], [2.507, 5.606, 14.558], [3.166, 4.692, 10.97], [3.574, 0.505, 15.929]]}, "run_times": ["melt and quench of 2 cells with the learned potential PET-MAD, 64 runs (163 atoms): 2,195 to 5,053 s each on 4 vCPUs (AMD EPYC, Intel Xeon).", "r²SCAN relaxation, 128 runs (163 atoms): 127 to 901 s each on 16 vCPUs (AMD EPYC, Intel Xeon).", "HSE06 single point, 4 runs (163 atoms): 440 to 866 s each on 16 vCPUs (AMD EPYC, Intel Xeon)."]}